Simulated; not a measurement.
{"formula": "MgIn2S4", "space_group": "P-1", "property": "orbital make-up of the electronic states", "method": {"name": "r²SCAN+rVV10, with Löwdin's projections of the states", "program": "our DFT code", "known_error": "In our tests on 61 crystals, our DFT code and VASP agreed within 0.05 eV on a centre and 1 point on a share nine times in ten, but another choice of orbitals often changes a share by 10 to 60% of itself, and typically moves a centre by 0.1 eV, or by 0.3 for an early metal's d and 0.7 for a metal's p."}, "notes": ["Our DFT code projects the states on free atoms' orbitals, made orthogonal by Löwdin's method, and our own script averages over energy, so counts and shares are approximate.", "A shell's centre is the mean energy of the middle 80% of its filled states, over all its element's atoms, and its marks are the means around their 10% and 90% points. Its count includes its share of the bonds, so a formally empty shell has one too.", "Energies are from the valence-band top, and states are counted down to −17 eV. A shell may have gaps between its marks, so its centre is a mean and needn't be a level. Weight in a distant band can pull a mark far out, and the centre too.", "The shares of the highest filled and the lowest empty state are means over any states that are degenerate with them. Those within 0.3 eV can differ, since a flatter band nearby can outweigh that state.", "The rest of the states lies in shells that aren't named, such as most elements' outer s, or in no orbital, as between the atoms. Most metals' empty p shells aren't projected on, so their neighbours' counts and shares take in part of that weight.", "These states are calculated without spin–orbit coupling, which would split In 5p.", "The remaining notes are on the crystal's structure and ground state.", "The gap in r²SCAN+rVV10 is typically 20 to 30% too narrow, by our tests."], "structure": {"cell": {"a": 6.77, "b": 7.818, "c": 12.769, "alpha": 81.12, "beta": 84.92, "gamma": 89.97}, "sites": [["Mg", "2i", 0.1328, 0.1996, 0.1997], ["Mg", "2i", 0.2493, 0.3747, 0.4985], ["In", "2i", 0.1392, 0.6997, 0.2011], ["In", "2i", 0.2401, 0.8755, 0.5002], ["In", "2i", 0.3699, 0.046, 0.8014], ["In", "2i", 0.3697, 0.5554, 0.7974], ["S", "2i", 0.0988, 0.6478, 0.3945], ["S", "2i", 0.105, 0.154, 0.3918], ["S", "2i", 0.1837, 0.7798, 0.879], ["S", "2i", 0.1865, 0.2815, 0.8785], ["S", "2i", 0.3103, 0.9723, 0.1202], ["S", "2i", 0.3121, 0.467, 0.1217], ["S", "2i", 0.3986, 0.5981, 0.6036], ["S", "2i", 0.4009, 0.1008, 0.6062]], "relaxed_in": "r²SCAN+rVV10", "starting_structure": "a calculated one from the Alexandria database"}, "values": {"filled_shells": {"In 5s": {"electrons_per_atom": 0.9, "centre_eV": -5.97, "lower_mark_eV": -12.3, "upper_mark_eV": -3.5}, "In 5p": {"electrons_per_atom": 1.5, "centre_eV": null, "lower_mark_eV": null, "upper_mark_eV": -1.4}, "S 3p": {"electrons_per_atom": 4.8, "centre_eV": -1.86, "lower_mark_eV": -4.3, "upper_mark_eV": -0.4}}, "shares_within_0.3_eV_of_the_valence_band_top_percent": {"S 3p": 97, "In 5p": 1, "the rest": 2}, "shares_within_0.3_eV_of_the_conduction_band_bottom_percent": {"In 5s": 45, "S 3p": 23, "In 5p": 4, "the rest": 28}, "shares_of_the_highest_filled_state_percent": {"S 3p": 98, "the rest": 2}, "shares_of_the_lowest_empty_state_percent": {"In 5s": 47, "S 3p": 18, "In 5p": 3, "the rest": 32}}, "ground_state": {"method": "r²SCAN+rVV10", "program": "our DFT code", "energy_above_hull_meV_per_atom": 24, "magnetic_order": "none"}, "notes_on_the_results": {"notes": ["Part of In 5p lies far down, among the s bands, which pull its lower mark down to −12.1 eV, and can pull its centre too, which comes out at −5.39 eV, so neither is given as a value.", "The remaining notes are on the crystal's structure and ground state.", "The crystal lies 24 meV per atom above another structure of this formula, one from the Materials Project in space group Fd-3m."]}, "run_times": {"this_property": ["Our DFT code, r²SCAN+rVV10 single point with density of states (28 atoms, 48 k-points, 315-point k-mesh for the density of states): 2.2 min on 16 vCPUs (AMD EPYC)."]}}